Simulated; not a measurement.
{"formula": "InGa7As8", "space_group": "F-43m", "property": "lattice thermal conductivity", "of": {"temperature_K": 600}, "method": {"name": "the phonons' Boltzmann equation with three-phonon, four-phonon and isotope scattering, and wave-like tunnelling between branches, on forces from r²SCAN", "program": "The DFT code, phono3py 4.13 and FourPhonon 1.3, with our own scripts for the force constants", "known_error": "In our test of r²SCAN near 300 K on 44 crystals that are bonded in three dimensions, it lay typically 13% above single crystals' measured values and 50% above polycrystals', and one in ten was off by a factor of 2."}, "notes": ["The conductivity is the ordered model's. Scattering by disorder is left out, so the disordered alloy's may be several times lower, above all where it mixes unlike masses.", "The conductivity is a mean over directions, for the perfect lattice as it is at 0 K, whether or not that survives to this temperature.", "The force constants were fitted to the forces in 54 randomly displaced supercells, with Born charges found by perturbation theory with r²SCAN.", "The strongest bonds set the cubic forces' share, which says little of a loosely held atom.", "The carriers' medians are weighted by the heat that each mode carries, and that of the free path needn't be the product of the other two. These medians follow whichever modes still carry the heat, so more scattering can raise them.", "Branches are counted from the lowest at each wavevector.", "The phonons' mesh has 343 wavevectors, and a listed mode's share of the heat is that of all its equivalent wavevectors together. The modes nearest Γ also stand for the longer waves that the mesh misses, so their shares, and those of the lowest frequencies, depend on the mesh. The four-phonon rates are sampled at random, so the lifetime and share of a mode that is scattered mostly that way can be far off.", "Tunnelling between branches is in the conductivity, and is left out of the shares of the heat and of the medians. Tunnelling isn't calculated again for any figure in grains, with one isotope or without four-phonon scattering.", "The grains' walls are taken to scatter every phonon.", "This cell is nearly made up of copies of a smaller one, whose branches it folds together, so tunnelling's share isn't settled. In our test, on structures that a learned potential relaxed and with its forces, practically pure MgO, Si and AlN in cells of 16 to 64 atoms got 11 to 25% less conductivity than in their own cells, and up to 22% of it counted as tunnelling, against under 1%.", "Wavevectors q are in the reciprocal axes of the conventional cell."], "structure": {"cell": {"a": 11.448}, "sites": [["In", "4a", 0, 0, 0], ["Ga", "4b", 0.5, 0.5, 0.5], ["Ga", "24g", 0.0001, 0.25, 0.25], ["As", "16e", 0.1298, 0.1298, 0.1298], ["As", "16e", 0.625, 0.625, 0.625]], "relaxed_in": "r²SCAN", "starting_structure": "an ordered model of a disordered alloy, made by putting other elements into a structure from the Materials Project or the Crystallography Open Database and relaxing it with the learned potential PET-OMat"}, "values": {"conductivity_W_per_m_K": 11, "isotopically_pure_conductivity_W_per_m_K": 11, "conductivity_in_100_nm_grains_W_per_m_K": 5.9, "lattice_thermal_diffusivity_mm2_per_s": 6.4, "isochoric_heat_capacity_MJ_per_m3_K": 1.74, "heat_carriers": {"median_free_path_nm": 110, "median_speed_km_per_s": 2.4, "median_lifetime_ps": 39, "percent_of_heat_capacity_that_carries_half_the_heat": 1.2}, "frequency_below_which_heat_is_carried_cm-1": {"50%": 49, "90%": 116}, "percent_of_heat_by_frequency_cm-1": {"0 to 20": 8, "20 to 40": 37, "40 to 60": 17, "60 to 80": 11, "80 to 100": 10, "100 to 120": 6, "120 to 140": 3, "140 to 160": 2, "over 160": 5}, "percent_of_heat_by_branch": {"1": 24, "2": 19, "3": 21, "4": 3, "5": 3, "6": 1, "7 to 48": 29}, "modes_that_carry_the_most_heat": [{"branch": 3, "at": "q = (2/7, 0, 0)", "equivalent_wavevectors": 6, "frequency_cm-1": 38, "speed_km_per_s": 4.5, "lifetime_ps": 130, "percent_of_heat": 7.9}, {"branch": 3, "at": "q = (1/7, 1/7, 1/7)", "equivalent_wavevectors": 8, "frequency_cm-1": 38, "speed_km_per_s": 5.1, "lifetime_ps": 68, "percent_of_heat": 7.7}, {"branch": 1, "at": "q = (3/7, 1/7, 1/7)", "equivalent_wavevectors": 24, "frequency_cm-1": 37, "speed_km_per_s": 2.7, "lifetime_ps": 65, "percent_of_heat": 4.5}, {"branch": 2, "at": "q = (1/7, 1/7, 1/7)", "equivalent_wavevectors": 8, "frequency_cm-1": 18, "speed_km_per_s": 2.4, "lifetime_ps": 160, "percent_of_heat": 4.1}, {"branch": 1, "at": "q = (1/7, 1/7, 1/7)", "equivalent_wavevectors": 8, "frequency_cm-1": 18, "speed_km_per_s": 2.4, "lifetime_ps": 160, "percent_of_heat": 4.1}, {"branch": 1, "at": "q = (2/7, 2/7, 0)", "equivalent_wavevectors": 12, "frequency_cm-1": 27, "speed_km_per_s": 2.2, "lifetime_ps": 170, "percent_of_heat": 4.0}, {"branch": 3, "at": "q = (2/7, 2/7, 0)", "equivalent_wavevectors": 12, "frequency_cm-1": 57, "speed_km_per_s": 4.1, "lifetime_ps": 34, "percent_of_heat": 2.9}, {"branch": 5, "at": "q = (3/7, 1/7, 1/7)", "equivalent_wavevectors": 24, "frequency_cm-1": 65, "speed_km_per_s": 3.8, "lifetime_ps": 21, "percent_of_heat": 2.7}], "heat_capacity_weighted_anharmonic_linewidth_percent_of_frequency": 1.3, "cubic_forces_at_classical_thermal_displacements_percent_of_harmonic": 23, "four_phonon_percent_of_heat_carrying_phonons_scattering": 17, "tunnelling_percent_of_conductivity": null}, "ground_state": {"method": "r²SCAN", "program": "dft", "energy_above_hull_meV_per_atom": 14, "magnetic_order": "none"}, "notes_on_the_results": {"notes": ["The conductivity would be 22% higher without four-phonon scattering, and 1% lower in the relaxation-time approximation.", "Our own correction for the longest sound waves, which phono3py's mesh samples poorly, gives 14% of the conductivity.", "A separate calculation of its harmonic spectrum, by frozen waves, found no imaginary mode at its own wavevectors.", "The remaining notes are on the crystal's structure and ground state.", "At its size, the gap in r²SCAN is typically 20 to 40% too narrow, by our tests, and can be under half the real one."]}, "run_times": {"this_property": ["Drawing of randomly displaced supercells: 1 s on 4 vCPUs (AMD EPYC).", "r²SCAN single point, 6 runs (48 atoms, 4 k-points): 27 to 29 s each on 4 vCPUs (AMD EPYC), summing to 2.8 min.", "r²SCAN single point, 52 runs: from 15 s (64 atoms, 4 k-points) to 72 s (80 atoms, 12 k-points) on 16 vCPUs (AMD EPYC), summing to 24 min.", "r²SCAN DFPT permittivity and Born charges with their ground state (16 atoms, 5×5×5 k-mesh, 5×5×5 k-mesh for the density and further k-points of its own for the field's response): 60 s on 16 vCPUs (AMD EPYC).", "phono3py and FourPhonon, phonon Boltzmann transport with three-phonon scattering and randomly sampled four-phonon processes, after a fit of force constants to given forces (16 atoms, 343 three-phonon q-points): 46 s on 16 vCPUs (Intel Xeon).", "Together these used 7.0 vCPU-hours."]}}